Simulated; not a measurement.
{"formula": "In2TeO6", "space_group": "P4_2/mnm", "property": "electric field gradients and quadrupole couplings", "method": {"name": "r²SCAN", "program": "dft", "known_error": "In our tests on 74 crystals, 83 quadrupole couplings of various elements lay typically 10% from the measured ones, and within 25% four times in five, though small ones can be far off."}, "notes": ["The gradients are for atoms at rest. Vzz is the tensor's principal value of largest size. A coupling is the size of eQVzz/h, for the isotope's tabulated quadrupole moment Q (Stone, IAEA, INDC(NDS)-0833, 2021). A site's number counts its element's sites in the structure's order.", "Spin–orbit coupling is left out, which can move the gradients at and beside In and Te. In our tests it moved some heavy elements' by next to nothing, and Bi's in Bi₂Se₃ by over half.", "The remaining notes are on the crystal's structure and ground state.", "The gap of an oxide of Zn, Cd, In or tetravalent Sn in r²SCAN is often half the real one."], "caution": "Some of these results are doubtful; see the notes after them.", "values": {"sites": {"In": {"Vzz_1e21_V_per_m2": 4.82, "asymmetry": 0.12, "Vzz_axis": "at right angles to c", "isotope": "115In", "quadrupole_coupling_size_MHz": 90.0, "highest_NQR_line_MHz": 15.0}, "Te": {"Vzz_1e21_V_per_m2": -2.24, "asymmetry": 0.13}, "O1": {"Vzz_1e21_V_per_m2": 12.8, "asymmetry": 0.79, "isotope": "17O", "quadrupole_coupling_size_MHz": 7.95, "highest_NQR_line_MHz": 2.17}, "O2": {"Vzz_1e21_V_per_m2": 11.6, "asymmetry": 0.89, "isotope": "17O", "quadrupole_coupling_size_MHz": 7.2, "highest_NQR_line_MHz": 1.94}}}, "structure": {"cell": {"a": 4.806, "c": 9.63}, "sites": [["In", "4e", 0, 0, 0.3347], ["Te", "2a", 0, 0, 0], ["O", "4f", 0.2847, 0.2847, 0], ["O", "8j", 0.3136, 0.3136, 0.3483]], "relaxed_in": "r²SCAN", "starting_structure": "a calculated one from the Open Quantum Materials Database"}, "ground_state": {"method": "r²SCAN", "program": "dft", "energy_above_hull_meV_per_atom": 24, "magnetic_order": "none"}, "notes_on_the_results": {"notes": ["Among the atoms of In, Vzz lies along 2 different directions.", "By Löwdin's projections, In's p orbital along the axis of Vzz holds 0.36 electrons, and the two across it 0.39 each on average. These counts move charge from anions to cations, so they compare only between sites with like neighbours, and to about 0.03 electron. In our tests an imbalance of under 0.2 electron followed the gradient poorly.", "Where the asymmetry is near 1, Vzz's sign and axis say little.", "The remaining notes are on the crystal's structure and ground state.", "The crystal lies 24 meV per atom above another structure of this formula, one from the Materials Project in space group P321."]}, "run_times": {"this_property": ["r²SCAN single point with electric field gradients (18 atoms, 192 k-points): 12 s on 4 vCPUs (AMD EPYC).", "r²SCAN single point (18 atoms, 192 k-points): 21 s on 4 vCPUs (AMD EPYC).", "Together these used 2.2 vCPU-minutes."]}}